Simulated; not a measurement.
{"formula": "Mg(H2PO4)2·2H2O", "space_group": "P2_1/c", "property": "shifts of the vibrations at Γ with pressure", "method": {"name": "harmonic modes at Γ, from force constants by displacements in r²SCAN+rVV10, in cells with 2% less and more volume, with the shape and atoms relaxed", "program": "The DFT code, with our own scripts for the modes and their slopes", "known_error": "In our tests on 14 insulators without moments, half of 62 measured slopes, all under 10 cm⁻¹ per GPa, were met within 0.4, and nine in ten within 1.1."}, "notes": ["A Grüneisen parameter is −d ln ν/d ln V, and a slope is that times the frequency over the bulk modulus, both at zero pressure and 0 K.", "In our tests, two codes' Grüneisen parameters differed by up to 0.15 for lines above 170 cm⁻¹, and mostly by up to 0.4 for those from 90 to 150, and none under 90 was compared. For a line near 90 cm⁻¹ that pressure softens fast, they were −5.9 and −4.4.", "Polar modes are taken at their transverse frequencies.", "The cell's angles change too, so the axes' changes needn't add up to the volume's.", "The remaining notes are on the crystal's structure and ground state.", "The gap in r²SCAN+rVV10 is typically 20 to 30% too narrow, by our tests."], "values": {"highest_mode_slope_cm-1_per_GPa": -29.4, "highest_mode_gruneisen_parameter": -0.41, "least_gruneisen_parameter_of_modes_from_50_cm-1": -1.16, "modes": [{"frequency_cm-1": 78, "symmetry": "Ag", "allowed_in": "Raman", "gruneisen_parameter": 1.1, "slope_cm-1_per_GPa": 1.7, "kinetic_energy_and_motion": "O 78%, P 20%; shifts H₂PO₄ groups"}, {"frequency_cm-1": 84, "symmetry": "Bu", "allowed_in": "infrared", "gruneisen_parameter": 0.2, "slope_cm-1_per_GPa": 0.3, "kinetic_energy_and_motion": "O 92%; turns H₂PO₄ groups"}, {"frequency_cm-1": 85, "symmetry": "Au", "allowed_in": "infrared", "gruneisen_parameter": 1.5, "slope_cm-1_per_GPa": 2.7, "kinetic_energy_and_motion": "O 83%"}, {"frequency_cm-1": 87, "symmetry": "Bg", "allowed_in": "Raman", "gruneisen_parameter": 0.9, "slope_cm-1_per_GPa": 1.7, "kinetic_energy_and_motion": "O 74%, P 24%; shifts H₂PO₄ groups"}, {"frequency_cm-1": 91, "symmetry": "Ag", "allowed_in": "Raman", "gruneisen_parameter": 0.7, "slope_cm-1_per_GPa": 1.3, "kinetic_energy_and_motion": "O 71%, P 27%; shifts H₂PO₄ groups"}, {"frequency_cm-1": 101, "symmetry": "Bg", "allowed_in": "Raman", "gruneisen_parameter": 0.6, "slope_cm-1_per_GPa": 1.3, "kinetic_energy_and_motion": "O 90%; turns H₂PO₄ groups"}, {"frequency_cm-1": 106, "symmetry": "Bu", "allowed_in": "infrared", "gruneisen_parameter": 0.7, "slope_cm-1_per_GPa": 1.6, "kinetic_energy_and_motion": "O 86%; turns H₂PO₄ groups"}, {"frequency_cm-1": 107, "symmetry": "Au", "allowed_in": "infrared", "gruneisen_parameter": 0.6, "slope_cm-1_per_GPa": 1.2, "kinetic_energy_and_motion": "O 82%"}, {"frequency_cm-1": 110, "symmetry": "Ag", "allowed_in": "Raman", "gruneisen_parameter": 0.6, "slope_cm-1_per_GPa": 1.4, "kinetic_energy_and_motion": "O 88%"}, {"frequency_cm-1": 122, "symmetry": "Au", "allowed_in": "infrared", "gruneisen_parameter": 0.9, "slope_cm-1_per_GPa": 2.3, "kinetic_energy_and_motion": "O 77%"}, {"frequency_cm-1": 131, "symmetry": "Bg", "allowed_in": "Raman", "gruneisen_parameter": 1.7, "slope_cm-1_per_GPa": 4.6, "kinetic_energy_and_motion": "O 93%; turns H₂PO₄ groups"}, {"frequency_cm-1": 148, "symmetry": "Ag", "allowed_in": "Raman", "gruneisen_parameter": 1.4, "slope_cm-1_per_GPa": 4.4, "kinetic_energy_and_motion": "O 87%; turns H₂PO₄ groups"}, {"frequency_cm-1": 163, "symmetry": "Bu", "allowed_in": "infrared", "gruneisen_parameter": 0.2, "slope_cm-1_per_GPa": 0.7, "kinetic_energy_and_motion": "O 85%"}, {"frequency_cm-1": 165, "symmetry": "Bg", "allowed_in": "Raman", "gruneisen_parameter": 1.5, "slope_cm-1_per_GPa": 5.2, "kinetic_energy_and_motion": "O 71%, P 26%; shifts H₂PO₄ groups"}, {"frequency_cm-1": 168, "symmetry": "Ag", "allowed_in": "Raman", "gruneisen_parameter": 0.6, "slope_cm-1_per_GPa": 2.0, "kinetic_energy_and_motion": "O 85%"}, {"frequency_cm-1": 181, "symmetry": "Au", "allowed_in": "infrared", "gruneisen_parameter": 0.85, "slope_cm-1_per_GPa": 3.2, "kinetic_energy_and_motion": "O 62%, Mg 32%"}, {"frequency_cm-1": 192, "symmetry": "Bu", "allowed_in": "infrared", "gruneisen_parameter": 0.98, "slope_cm-1_per_GPa": 3.9, "kinetic_energy_and_motion": "O 62%, Mg 19%, P 15%"}, {"frequency_cm-1": 195, "symmetry": "Au", "allowed_in": "infrared", "gruneisen_parameter": 1.3, "slope_cm-1_per_GPa": 5.3, "kinetic_energy_and_motion": "O 71%, Mg 21%"}, {"frequency_cm-1": 198, "symmetry": "Bg", "allowed_in": "Raman", "gruneisen_parameter": 1.08, "slope_cm-1_per_GPa": 4.5, "kinetic_energy_and_motion": "O 85%"}, {"frequency_cm-1": 208, "symmetry": "Au", "allowed_in": "infrared", "gruneisen_parameter": 0.99, "slope_cm-1_per_GPa": 4.3, "kinetic_energy_and_motion": "O 58%, P 23%, Mg 17%; shifts H₂PO₄ groups"}, {"frequency_cm-1": 221, "symmetry": "Ag", "allowed_in": "Raman", "gruneisen_parameter": 1.69, "slope_cm-1_per_GPa": 7.8, "kinetic_energy_and_motion": "O 80%, P 17%"}, {"frequency_cm-1": 228, "symmetry": "Bu", "allowed_in": "infrared", "gruneisen_parameter": 1.3, "slope_cm-1_per_GPa": 6.2, "kinetic_energy_and_motion": "O 66%, Mg 22%"}, {"frequency_cm-1": 242, "symmetry": "Bg", "allowed_in": "Raman", "gruneisen_parameter": 1.09, "slope_cm-1_per_GPa": 5.5, "kinetic_energy_and_motion": "O 82%, P 16%"}, {"frequency_cm-1": 251, "symmetry": "Ag", "allowed_in": "Raman", "gruneisen_parameter": 1.89, "slope_cm-1_per_GPa": 9.9, "kinetic_energy_and_motion": "O 91%; shifts H₂O groups"}, {"frequency_cm-1": 259, "symmetry": "Bg", "allowed_in": "Raman", "gruneisen_parameter": 1.78, "slope_cm-1_per_GPa": 9.7, "kinetic_energy_and_motion": "O 88%; shifts H₂O groups"}, {"frequency_cm-1": 263, "symmetry": "Bu", "allowed_in": "infrared", "gruneisen_parameter": 1.13, "slope_cm-1_per_GPa": 6.3, "kinetic_energy_and_motion": "O 75%; shifts H₂O groups"}, {"frequency_cm-1": 271, "symmetry": "Au", "allowed_in": "infrared", "gruneisen_parameter": 2.18, "slope_cm-1_per_GPa": 12.4, "kinetic_energy_and_motion": "O 82%; shifts H₂O groups"}, {"frequency_cm-1": 278, "symmetry": "Bu", "allowed_in": "infrared", "gruneisen_parameter": 2.02, "slope_cm-1_per_GPa": 11.8, "kinetic_energy_and_motion": "O 48%, Mg 45%"}, {"frequency_cm-1": 283, "symmetry": "Au", "allowed_in": "infrared", "gruneisen_parameter": 1.56, "slope_cm-1_per_GPa": 9.2, "kinetic_energy_and_motion": "O 65%, Mg 26%"}, {"frequency_cm-1": 300, "symmetry": "Ag", "allowed_in": "Raman", "gruneisen_parameter": 2.19, "slope_cm-1_per_GPa": 13.7, "kinetic_energy_and_motion": "O 88%"}, {"frequency_cm-1": 303, "symmetry": "Bg", "allowed_in": "Raman", "gruneisen_parameter": 1.79, "slope_cm-1_per_GPa": 11.4, "kinetic_energy_and_motion": "O 84%"}, {"frequency_cm-1": 311, "symmetry": "Bu", "allowed_in": "infrared", "gruneisen_parameter": 1.8, "slope_cm-1_per_GPa": 11.7, "kinetic_energy_and_motion": "Mg 50%, O 43%; stretches Mg–O"}, {"frequency_cm-1": 325, "symmetry": "Ag", "allowed_in": "Raman", "gruneisen_parameter": 1.6, "slope_cm-1_per_GPa": 10.9, "kinetic_energy_and_motion": "O 89%; shifts H₂O groups"}, {"frequency_cm-1": 330, "symmetry": "Au", "allowed_in": "infrared", "gruneisen_parameter": 0.84, "slope_cm-1_per_GPa": 5.8, "kinetic_energy_and_motion": "O 54%, Mg 44%"}, {"frequency_cm-1": 342, "symmetry": "Bu", "allowed_in": "infrared", "gruneisen_parameter": 1.19, "slope_cm-1_per_GPa": 8.6, "kinetic_energy_and_motion": "Mg 52%, O 41%; stretches Mg–O"}, {"frequency_cm-1": 347, "symmetry": "Au", "allowed_in": "infrared", "gruneisen_parameter": 1.38, "slope_cm-1_per_GPa": 10.0, "kinetic_energy_and_motion": "Mg 60%, O 36%; stretches Mg–O"}, {"frequency_cm-1": 356, "symmetry": "Bg", "allowed_in": "Raman", "gruneisen_parameter": 0.86, "slope_cm-1_per_GPa": 6.5, "kinetic_energy_and_motion": "O 94%; bends H₂PO₄ groups"}, {"frequency_cm-1": 376, "symmetry": "Bu", "allowed_in": "infrared", "gruneisen_parameter": 0.59, "slope_cm-1_per_GPa": 4.6, "kinetic_energy_and_motion": "O 89%; bends H₂PO₄ groups"}, {"frequency_cm-1": 377, "symmetry": "Ag", "allowed_in": "Raman", "gruneisen_parameter": 0.68, "slope_cm-1_per_GPa": 5.4, "kinetic_energy_and_motion": "O 90%; bends H₂PO₄ groups"}, {"frequency_cm-1": 378, "symmetry": "Au", "allowed_in": "infrared", "gruneisen_parameter": 1.04, "slope_cm-1_per_GPa": 8.2, "kinetic_energy_and_motion": "O 85%; bends H₂PO₄ groups"}, {"frequency_cm-1": 391, "symmetry": "Bg", "allowed_in": "Raman", "gruneisen_parameter": 1.6, "slope_cm-1_per_GPa": 13.1, "kinetic_energy_and_motion": "O 88%"}, {"frequency_cm-1": 403, "symmetry": "Au", "allowed_in": "infrared", "gruneisen_parameter": 1.21, "slope_cm-1_per_GPa": 10.2, "kinetic_energy_and_motion": "O 57%, Mg 34%; stretches Mg–O"}, {"frequency_cm-1": 403, "symmetry": "Ag", "allowed_in": "Raman", "gruneisen_parameter": 0.75, "slope_cm-1_per_GPa": 6.3, "kinetic_energy_and_motion": "O 92%; bends H₂PO₄ groups"}, {"frequency_cm-1": 409, "symmetry": "Bu", "allowed_in": "infrared", "gruneisen_parameter": 0.57, "slope_cm-1_per_GPa": 4.9, "kinetic_energy_and_motion": "O 84%; bends H₂PO₄ groups"}, {"frequency_cm-1": 433, "symmetry": "Bg", "allowed_in": "Raman", "gruneisen_parameter": 1.03, "slope_cm-1_per_GPa": 9.4, "kinetic_energy_and_motion": "O 83%; bends H₂PO₄ groups"}, {"frequency_cm-1": 445, "symmetry": "Bu", "allowed_in": "infrared", "gruneisen_parameter": 2.12, "slope_cm-1_per_GPa": 19.8, "kinetic_energy_and_motion": "O 51%, Mg 40%; stretches Mg–O"}, {"frequency_cm-1": 463, "symmetry": "Au", "allowed_in": "infrared", "gruneisen_parameter": 1.56, "slope_cm-1_per_GPa": 15.1, "kinetic_energy_and_motion": "O 69%, Mg 18%; stretches Mg–O"}, {"frequency_cm-1": 489, "symmetry": "Bg", "allowed_in": "Raman", "gruneisen_parameter": 0.22, "slope_cm-1_per_GPa": 2.3, "kinetic_energy_and_motion": "O 69%, P 21%; bends H₂PO₄ groups"}, {"frequency_cm-1": 495, "symmetry": "Au", "allowed_in": "infrared", "gruneisen_parameter": 0.46, "slope_cm-1_per_GPa": 4.8, "kinetic_energy_and_motion": "O 60%, P 24%; bends H₂PO₄ groups"}, {"frequency_cm-1": 497, "symmetry": "Bu", "allowed_in": "infrared", "gruneisen_parameter": 0.49, "slope_cm-1_per_GPa": 5.1, "kinetic_energy_and_motion": "O 59%, P 20%, H 17%; bends H₂PO₄ groups"}, {"frequency_cm-1": 504, "symmetry": "Ag", "allowed_in": "Raman", "gruneisen_parameter": 0.16, "slope_cm-1_per_GPa": 1.7, "kinetic_energy_and_motion": "O 70%, P 26%; bends H₂PO₄ groups"}, {"frequency_cm-1": 507, "symmetry": "Au", "allowed_in": "infrared", "gruneisen_parameter": 0.18, "slope_cm-1_per_GPa": 1.9, "kinetic_energy_and_motion": "O 71%, P 22%; bends H₂PO₄ groups"}, {"frequency_cm-1": 513, "symmetry": "Bg", "allowed_in": "Raman", "gruneisen_parameter": 0.33, "slope_cm-1_per_GPa": 3.5, "kinetic_energy_and_motion": "O 73%, P 19%; bends H₂PO₄ groups"}, {"frequency_cm-1": 519, "symmetry": "Ag", "allowed_in": "Raman", "gruneisen_parameter": 0.36, "slope_cm-1_per_GPa": 4.0, "kinetic_energy_and_motion": "O 70%, P 23%; bends H₂PO₄ groups"}, {"frequency_cm-1": 530, "symmetry": "Bu", "allowed_in": "infrared", "gruneisen_parameter": 0.34, "slope_cm-1_per_GPa": 3.8, "kinetic_energy_and_motion": "O 67%, P 20%; bends H₂PO₄ groups"}, {"frequency_cm-1": 556, "symmetry": "Au", "allowed_in": "infrared", "gruneisen_parameter": 0.55, "slope_cm-1_per_GPa": 6.4, "kinetic_energy_and_motion": "O 74%, P 16%; bends H₂PO₄ groups"}, {"frequency_cm-1": 556, "symmetry": "Bg", "allowed_in": "Raman", "gruneisen_parameter": 0.45, "slope_cm-1_per_GPa": 5.3, "kinetic_energy_and_motion": "O 79%; bends H₂PO₄ groups"}, {"frequency_cm-1": 561, "symmetry": "Bu", "allowed_in": "infrared", "gruneisen_parameter": 0.54, "slope_cm-1_per_GPa": 6.3, "kinetic_energy_and_motion": "O 75%, P 15%; bends H₂PO₄ groups"}, {"frequency_cm-1": 563, "symmetry": "Ag", "allowed_in": "Raman", "gruneisen_parameter": 0.61, "slope_cm-1_per_GPa": 7.2, "kinetic_energy_and_motion": "O 72%, P 16%; bends H₂PO₄ groups"}, {"frequency_cm-1": 598, "symmetry": "Au", "allowed_in": "infrared", "gruneisen_parameter": 1.62, "slope_cm-1_per_GPa": 20.3, "kinetic_energy_and_motion": "H 83%"}, {"frequency_cm-1": 617, "symmetry": "Ag", "allowed_in": "Raman", "gruneisen_parameter": 1.65, "slope_cm-1_per_GPa": 21.4, "kinetic_energy_and_motion": "H 87%"}, {"frequency_cm-1": 620, "symmetry": "Bu", "allowed_in": "infrared", "gruneisen_parameter": 1.56, "slope_cm-1_per_GPa": 20.3, "kinetic_energy_and_motion": "H 81%; turns H₂O groups"}, {"frequency_cm-1": 626, "symmetry": "Bg", "allowed_in": "Raman", "gruneisen_parameter": 1.47, "slope_cm-1_per_GPa": 19.3, "kinetic_energy_and_motion": "H 83%, O 15%"}, {"frequency_cm-1": 688, "symmetry": "Ag", "allowed_in": "Raman", "gruneisen_parameter": 1.21, "slope_cm-1_per_GPa": 17.4, "kinetic_energy_and_motion": "H 93%; turns H₂O groups"}, {"frequency_cm-1": 695, "symmetry": "Bg", "allowed_in": "Raman", "gruneisen_parameter": 1.2, "slope_cm-1_per_GPa": 17.5, "kinetic_energy_and_motion": "H 95%; turns H₂O groups"}, {"frequency_cm-1": 709, "symmetry": "Au", "allowed_in": "infrared", "gruneisen_parameter": 1.15, "slope_cm-1_per_GPa": 17.0, "kinetic_energy_and_motion": "H 88%; turns H₂O groups"}, {"frequency_cm-1": 722, "symmetry": "Bu", "allowed_in": "infrared", "gruneisen_parameter": 1.02, "slope_cm-1_per_GPa": 15.4, "kinetic_energy_and_motion": "H 91%; turns H₂O groups"}, {"frequency_cm-1": 863, "symmetry": "Ag", "allowed_in": "Raman", "gruneisen_parameter": 0.57, "slope_cm-1_per_GPa": 10.3, "kinetic_energy_and_motion": "H 64%, O 32%; bends H₂PO₄ groups"}, {"frequency_cm-1": 868, "symmetry": "Au", "allowed_in": "infrared", "gruneisen_parameter": 0.84, "slope_cm-1_per_GPa": 15.3, "kinetic_energy_and_motion": "H 94%; bends H₂PO₄ groups"}, {"frequency_cm-1": 874, "symmetry": "Bu", "allowed_in": "infrared", "gruneisen_parameter": 0.58, "slope_cm-1_per_GPa": 10.7, "kinetic_energy_and_motion": "H 54%, O 41%"}, {"frequency_cm-1": 876, "symmetry": "Bg", "allowed_in": "Raman", "gruneisen_parameter": 0.56, "slope_cm-1_per_GPa": 10.4, "kinetic_energy_and_motion": "H 58%, O 38%"}, {"frequency_cm-1": 883, "symmetry": "Bu", "allowed_in": "infrared", "gruneisen_parameter": 0.65, "slope_cm-1_per_GPa": 12.1, "kinetic_energy_and_motion": "H 73%, O 23%"}, {"frequency_cm-1": 891, "symmetry": "Au", "allowed_in": "infrared", "gruneisen_parameter": 0.43, "slope_cm-1_per_GPa": 8.1, "kinetic_energy_and_motion": "O 78%; stretches P–O symmetrically"}, {"frequency_cm-1": 905, "symmetry": "Ag", "allowed_in": "Raman", "gruneisen_parameter": 0.62, "slope_cm-1_per_GPa": 11.8, "kinetic_energy_and_motion": "H 47%, O 47%"}, {"frequency_cm-1": 905, "symmetry": "Bg", "allowed_in": "Raman", "gruneisen_parameter": 0.45, "slope_cm-1_per_GPa": 8.5, "kinetic_energy_and_motion": "O 48%, H 44%"}, {"frequency_cm-1": 931, "symmetry": "Au", "allowed_in": "infrared", "gruneisen_parameter": 0.8, "slope_cm-1_per_GPa": 15.7, "kinetic_energy_and_motion": "H 88%; turns H₂O groups"}, {"frequency_cm-1": 935, "symmetry": "Bu", "allowed_in": "infrared", "gruneisen_parameter": 1.27, "slope_cm-1_per_GPa": 24.8, "kinetic_energy_and_motion": "H 79%"}, {"frequency_cm-1": 950, "symmetry": "Bu", "allowed_in": "infrared", "gruneisen_parameter": 0.54, "slope_cm-1_per_GPa": 10.8, "kinetic_energy_and_motion": "O 53%, P 26%, H 21%; stretches P–O antisymmetrically"}, {"frequency_cm-1": 953, "symmetry": "Ag", "allowed_in": "Raman", "gruneisen_parameter": 0.63, "slope_cm-1_per_GPa": 12.5, "kinetic_energy_and_motion": "O 38%, H 35%, P 27%; stretches P–O antisymmetrically"}, {"frequency_cm-1": 955, "symmetry": "Au", "allowed_in": "infrared", "gruneisen_parameter": 0.67, "slope_cm-1_per_GPa": 13.4, "kinetic_energy_and_motion": "O 36%, H 35%, P 28%; stretches P–O antisymmetrically"}, {"frequency_cm-1": 959, "symmetry": "Bu", "allowed_in": "infrared", "gruneisen_parameter": 0.73, "slope_cm-1_per_GPa": 14.7, "kinetic_energy_and_motion": "H 57%, O 29%"}, {"frequency_cm-1": 970, "symmetry": "Bg", "allowed_in": "Raman", "gruneisen_parameter": 0.94, "slope_cm-1_per_GPa": 19.1, "kinetic_energy_and_motion": "H 89%; turns H₂O groups"}, {"frequency_cm-1": 971, "symmetry": "Ag", "allowed_in": "Raman", "gruneisen_parameter": 0.67, "slope_cm-1_per_GPa": 13.7, "kinetic_energy_and_motion": "H 63%, O 25%; turns H₂O groups"}, {"frequency_cm-1": 976, "symmetry": "Bg", "allowed_in": "Raman", "gruneisen_parameter": 0.77, "slope_cm-1_per_GPa": 15.7, "kinetic_energy_and_motion": "H 47%, O 31%, P 22%"}, {"frequency_cm-1": 982, "symmetry": "Bg", "allowed_in": "Raman", "gruneisen_parameter": 0.76, "slope_cm-1_per_GPa": 15.7, "kinetic_energy_and_motion": "H 45%, O 38%, P 17%"}, {"frequency_cm-1": 988, "symmetry": "Au", "allowed_in": "infrared", "gruneisen_parameter": 0.96, "slope_cm-1_per_GPa": 19.9, "kinetic_energy_and_motion": "H 56%, O 30%"}, {"frequency_cm-1": 990, "symmetry": "Ag", "allowed_in": "Raman", "gruneisen_parameter": 1.05, "slope_cm-1_per_GPa": 21.8, "kinetic_energy_and_motion": "H 78%, O 18%"}, {"frequency_cm-1": 1049, "symmetry": "Bu", "allowed_in": "infrared", "gruneisen_parameter": 0.2, "slope_cm-1_per_GPa": 4.3, "kinetic_energy_and_motion": "O 63%, P 23%; stretches P–O symmetrically"}, {"frequency_cm-1": 1059, "symmetry": "Ag", "allowed_in": "Raman", "gruneisen_parameter": 0.18, "slope_cm-1_per_GPa": 3.9, "kinetic_energy_and_motion": "O 60%, P 23%, H 17%; stretches P–O symmetrically"}, {"frequency_cm-1": 1084, "symmetry": "Au", "allowed_in": "infrared", "gruneisen_parameter": 0.24, "slope_cm-1_per_GPa": 5.4, "kinetic_energy_and_motion": "O 61%, P 30%; stretches P–O"}, {"frequency_cm-1": 1110, "symmetry": "Au", "allowed_in": "infrared", "gruneisen_parameter": 0.09, "slope_cm-1_per_GPa": 2.0, "kinetic_energy_and_motion": "O 49%, H 30%, P 21%; stretches P–O antisymmetrically"}, {"frequency_cm-1": 1113, "symmetry": "Bg", "allowed_in": "Raman", "gruneisen_parameter": 0.26, "slope_cm-1_per_GPa": 6.1, "kinetic_energy_and_motion": "O 53%, P 25%, H 22%; stretches P–O symmetrically"}, {"frequency_cm-1": 1123, "symmetry": "Bg", "allowed_in": "Raman", "gruneisen_parameter": 0.09, "slope_cm-1_per_GPa": 2.1, "kinetic_energy_and_motion": "O 44%, H 37%, P 19%; stretches P–O antisymmetrically"}, {"frequency_cm-1": 1132, "symmetry": "Ag", "allowed_in": "Raman", "gruneisen_parameter": 0.04, "slope_cm-1_per_GPa": 0.8, "kinetic_energy_and_motion": "O 54%, P 44%; stretches P–O antisymmetrically"}, {"frequency_cm-1": 1153, "symmetry": "Bu", "allowed_in": "infrared", "gruneisen_parameter": 0.02, "slope_cm-1_per_GPa": 0.6, "kinetic_energy_and_motion": "O 51%, P 43%; stretches P–O antisymmetrically"}, {"frequency_cm-1": 1202, "symmetry": "Au", "allowed_in": "infrared", "gruneisen_parameter": 0.7, "slope_cm-1_per_GPa": 17.7, "kinetic_energy_and_motion": "H 86%; bends H₂PO₄ groups"}, {"frequency_cm-1": 1205, "symmetry": "Bu", "allowed_in": "infrared", "gruneisen_parameter": 0.07, "slope_cm-1_per_GPa": 1.6, "kinetic_energy_and_motion": "H 81%, O 18%; bends H₂PO₄ groups"}, {"frequency_cm-1": 1206, "symmetry": "Ag", "allowed_in": "Raman", "gruneisen_parameter": 0.36, "slope_cm-1_per_GPa": 9.0, "kinetic_energy_and_motion": "H 88%; bends H₂PO₄ groups"}, {"frequency_cm-1": 1211, "symmetry": "Bu", "allowed_in": "infrared", "gruneisen_parameter": 0.72, "slope_cm-1_per_GPa": 18.2, "kinetic_energy_and_motion": "H 84%; bends H₂PO₄ groups"}, {"frequency_cm-1": 1213, "symmetry": "Bg", "allowed_in": "Raman", "gruneisen_parameter": 0.7, "slope_cm-1_per_GPa": 17.7, "kinetic_energy_and_motion": "H 78%; bends H₂PO₄ groups"}, {"frequency_cm-1": 1215, "symmetry": "Ag", "allowed_in": "Raman", "gruneisen_parameter": 0.47, "slope_cm-1_per_GPa": 12.1, "kinetic_energy_and_motion": "H 78%, O 15%; bends H₂PO₄ groups"}, {"frequency_cm-1": 1282, "symmetry": "Au", "allowed_in": "infrared", "gruneisen_parameter": 0.11, "slope_cm-1_per_GPa": 2.9, "kinetic_energy_and_motion": "H 61%, P 20%, O 19%; bends H₂PO₄ groups"}, {"frequency_cm-1": 1329, "symmetry": "Bg", "allowed_in": "Raman", "gruneisen_parameter": 0.16, "slope_cm-1_per_GPa": 4.6, "kinetic_energy_and_motion": "H 53%, O 24%, P 23%; bends H₂PO₄ groups"}, {"frequency_cm-1": 1676, "symmetry": "Bg", "allowed_in": "Raman", "gruneisen_parameter": 0.05, "slope_cm-1_per_GPa": 1.7, "kinetic_energy_and_motion": "H 93%; bends H₂O groups"}, {"frequency_cm-1": 1680, "symmetry": "Ag", "allowed_in": "Raman", "gruneisen_parameter": 0.05, "slope_cm-1_per_GPa": 1.7, "kinetic_energy_and_motion": "H 93%; bends H₂O groups"}, {"frequency_cm-1": 1682, "symmetry": "Bu", "allowed_in": "infrared", "gruneisen_parameter": 0.05, "slope_cm-1_per_GPa": 1.8, "kinetic_energy_and_motion": "H 93%; bends H₂O groups"}, {"frequency_cm-1": 1683, "symmetry": "Au", "allowed_in": "infrared", "gruneisen_parameter": 0.04, "slope_cm-1_per_GPa": 1.4, "kinetic_energy_and_motion": "H 93%; bends H₂O groups"}, {"frequency_cm-1": 2945, "symmetry": "Bu", "allowed_in": "infrared", "gruneisen_parameter": -0.61, "slope_cm-1_per_GPa": -38.0, "kinetic_energy_and_motion": "H 94%; stretches O–H"}, {"frequency_cm-1": 2946, "symmetry": "Ag", "allowed_in": "Raman", "gruneisen_parameter": -0.62, "slope_cm-1_per_GPa": -38.5, "kinetic_energy_and_motion": "H 94%; stretches O–H"}, {"frequency_cm-1": 2980, "symmetry": "Au", "allowed_in": "infrared", "gruneisen_parameter": -0.73, "slope_cm-1_per_GPa": -45.8, "kinetic_energy_and_motion": "H 93%; stretches O–H"}, {"frequency_cm-1": 3002, "symmetry": "Bg", "allowed_in": "Raman", "gruneisen_parameter": -0.6, "slope_cm-1_per_GPa": -37.8, "kinetic_energy_and_motion": "H 93%; stretches O–H"}, {"frequency_cm-1": 3045, "symmetry": "Ag", "allowed_in": "Raman", "gruneisen_parameter": -1.16, "slope_cm-1_per_GPa": -74.1, "kinetic_energy_and_motion": "H 94%; stretches O–H"}, {"frequency_cm-1": 3048, "symmetry": "Bu", "allowed_in": "infrared", "gruneisen_parameter": -1.15, "slope_cm-1_per_GPa": -73.3, "kinetic_energy_and_motion": "H 94%; stretches O–H"}, {"frequency_cm-1": 3075, "symmetry": "Bg", "allowed_in": "Raman", "gruneisen_parameter": -1.1, "slope_cm-1_per_GPa": -70.8, "kinetic_energy_and_motion": "H 94%; stretches O–H"}, {"frequency_cm-1": 3106, "symmetry": "Au", "allowed_in": "infrared", "gruneisen_parameter": -0.93, "slope_cm-1_per_GPa": -60.3, "kinetic_energy_and_motion": "H 94%; stretches O–H"}, {"frequency_cm-1": 3183, "symmetry": "Ag", "allowed_in": "Raman", "gruneisen_parameter": -0.77, "slope_cm-1_per_GPa": -51.6, "kinetic_energy_and_motion": "H 93%; stretches O–H"}, {"frequency_cm-1": 3194, "symmetry": "Bg", "allowed_in": "Raman", "gruneisen_parameter": -0.7, "slope_cm-1_per_GPa": -47.0, "kinetic_energy_and_motion": "H 93%; stretches O–H"}, {"frequency_cm-1": 3196, "symmetry": "Au", "allowed_in": "infrared", "gruneisen_parameter": -0.76, "slope_cm-1_per_GPa": -51.0, "kinetic_energy_and_motion": "H 93%; stretches O–H"}, {"frequency_cm-1": 3239, "symmetry": "Bu", "allowed_in": "infrared", "gruneisen_parameter": -0.67, "slope_cm-1_per_GPa": -45.6, "kinetic_energy_and_motion": "H 94%; stretches O–H"}, {"frequency_cm-1": 3388, "symmetry": "Au", "allowed_in": "infrared", "gruneisen_parameter": -0.41, "slope_cm-1_per_GPa": -29.4, "kinetic_energy_and_motion": "H 95%; stretches O–H"}, {"frequency_cm-1": 3390, "symmetry": "Ag", "allowed_in": "Raman", "gruneisen_parameter": -0.42, "slope_cm-1_per_GPa": -30.1, "kinetic_energy_and_motion": "H 95%; stretches O–H"}, {"frequency_cm-1": 3405, "symmetry": "Bu", "allowed_in": "infrared", "gruneisen_parameter": -0.4, "slope_cm-1_per_GPa": -28.3, "kinetic_energy_and_motion": "H 94%; stretches O–H"}, {"frequency_cm-1": 3406, "symmetry": "Bg", "allowed_in": "Raman", "gruneisen_parameter": -0.41, "slope_cm-1_per_GPa": -29.4, "kinetic_energy_and_motion": "H 95%; stretches O–H"}], "bulk_modulus_GPa": 48, "percent_change_of_axes_for_1_percent_of_volume": {"a": 0.46, "b": 0.14, "c": 0.2}}, "structure": {"cell": {"a": 5.225, "b": 9.89, "c": 8.53, "beta": 123.78}, "sites": [["Mg", "2a", 0, 0, 0], ["H", "4e", 0.1164, 0.2182, 0.5046], ["H", "4e", 0.4021, 0.5759, 0.3361], ["H", "4e", 0.4153, 0.0465, 0.7287], ["H", "4e", 0.4659, 0.6125, 0.1055], ["P", "4e", 0.1019, 0.714, 0.8425], ["O", "4e", 0.0069, 0.163, 0.8519], ["O", "4e", 0.1288, 0.1614, 0.6063], ["O", "4e", 0.1246, 0.6336, 0.3622], ["O", "4e", 0.4229, 0.6471, 0.9834], ["O", "4e", 0.4681, 0.0355, 0.2036]], "relaxed_in": "r²SCAN+rVV10", "starting_structure": "a calculated one from the Materials Project"}, "ground_state": {"method": "r²SCAN+rVV10", "program": "dft", "energy_above_hull_meV_per_atom": 0, "magnetic_order": "none"}, "notes_on_the_results": {"notes": ["A separate calculation of its harmonic spectrum, by frozen waves, found no imaginary mode at its own wavevectors."]}, "run_times": {"this_property": ["r²SCAN+rVV10 relaxation in a fixed cell, 9 runs (42 atoms, 108 k-points): from 15 s (1 step) to 43 s (8 steps) on 16 vCPUs (AMD EPYC), summing to 4.1 min.", "r²SCAN+rVV10 finite-difference Γ-point phonons with their ground state, 3 runs (42 atoms, 36 k-points): 6.0 to 11 min each on 16 vCPUs (Intel Xeon), summing to 26 min.", "Together these used 8.0 vCPU-hours."]}}